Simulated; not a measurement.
{"formula": "Ba2HfSe2S2", "space_group": "I4/mmm", "property": "point defect", "of": {"defect": "N on S's site"}, "method": {"name": "DD-RSH-CAM supercell at one k-point, with the atoms held where r²SCAN+rVV10 left them after a search in PBEsol, and corrected for its size", "program": "VASP 6.6.1, with our DFT code for the band gap and the permittivities, and pydefect 0.10.1 for the correction", "known_error": "Four deep acceptors' levels were 0.4 to 1.2 eV deeper than measured."}, "notes": ["Charges from +3 to −1 were calculated, in a supercell of 56 atoms whose images lie 9.9 Å apart. There, at one mean-value k-point, away from Γ, VASP relaxed 14 defect structures with PBEsol, and then, with r²SCAN+rVV10, the best at each charge that the defect held. A relaxation stops, often at its first step in the second functional, once it is predicted to gain under 4 meV more in the first or 8 meV in the second, and that gain is counted. One that runs out of steps may have up to 50 meV left. The size correction (after Kumagai and Oba) uses a static permittivity of 17 to 30 by axis.", "The remaining notes are on the crystal's structure and ground state.", "With spin–orbit coupling a gap in r²SCAN+rVV10 is usually too narrow, so it needn't be nearer the real one than the gap without."], "caution": "Some of these results are doubtful; see the notes after them.", "values": {"host_band_gap_eV": 1.74, "stable_charges": null, "transition_levels": [{"charges": "+2/0", "above_valence_band_eV": null, "below_conduction_band_eV": null}, {"charges": "0/-1", "above_valence_band_eV": 0.65, "below_conduction_band_eV": 1.09}]}, "structure": {"cell": {"a": 4.939, "c": 16.352}, "sites": [["Ba", "4e", 0, 0, 0.3611], ["Hf", "2a", 0, 0, 0], ["Se", "4e", 0, 0, 0.1644], ["S", "4c", 0, 0.5, 0]], "relaxed_in": "r²SCAN+rVV10", "starting_structure": "a calculated one from the Alexandria database"}, "ground_state": {"method": "r²SCAN+rVV10", "program": "our DFT code", "energy_above_hull_meV_per_atom": 0, "magnetic_order": "none"}, "notes_on_the_results": {"notes": ["VASP then ran DD-RSH-CAM on six of the defect's structures and on the perfect cell, with the atoms held. Those are the states that were stable in r²SCAN or might become so, and the hybrid hasn't tested any other charge. The valence-band top is the perfect cell's highest level, moved by r²SCAN's step from its k-point to the true top, and the gap of 1.7 eV is DD-RSH-CAM's by our DFT code. These values leave out spin–orbit coupling, which narrows the ground state's gap by 0.11 eV. DD-RSH-CAM's share of exact exchange falls from 100% at short range to 15% at long range, which is the inverse of the crystal's electronic permittivity, and is half way between at 0.4 Å. Where a band edge is made of d levels whose shell isn't full, DD-RSH-CAM's gap can be far too wide: by 1 to 3 eV in the monoxides from MnO to NiO (Liu et al., 2020, J. Phys.: Condens. Matter 32, 015502). In our tests it is 0.7 eV too wide in TiO₂, whose shell is empty, and in LiCoO₂, whose cobalt has no moment, it is 6.5 eV where HSE06 gives 4.2.", "At a charge of +1 it was run only without spin, between two states that have spin. So a lower state there may have been missed, and the level that skips it isn't settled.", "As the Fermi level rises through the gap, the defect's charge seems to go from +2 to 0, then −1. (+2/0) isn't settled, and came out 0.52 eV above the valence-band top and 1.22 eV below the conduction-band bottom. It takes more than one electron at once (negative U), and there the charge +1 lies 0.16 eV higher. (0/−1) lies 0.65 eV above the valence-band top and 1.09 eV below the conduction-band bottom.", "Counting from the valence-band top, the study from r²SCAN+rVV10's energies, in HSE06's gap of 1.4 eV, has (0/−1) at 0.61 eV. That puts (0/−1) 0.80 eV below HSE06's conduction-band bottom. That study's energy at a charge of 0 isn't plain r²SCAN's, whose self-interaction tends to spread a carrier. The trapped hole's energy is taken from its orbital, as calculated in the same structure without that carrier.", "At a charge of −1, it has 2 Hf at 2.01 Å and 4 Ba at 3.33 to 3.41 Å, where S had 2 Hf at 2.47 Å and 4 Ba at 3.36 Å. At a charge of 0, with one unpaired electron and 77% of the atoms' spin on one S and one Se, it has 2 Hf at 1.99 Å and 4 Ba at 3.36 to 3.42 Å, where S had 2 Hf at 2.47 Å and 4 Ba at 3.36 Å. At a charge of +2, with one unpaired electron and 71% of the atoms' spin on one N and one S, it has 1 S at 1.66 Å, 1 Hf at 2.08 Å and 2 Ba at 2.80 Å, where S had 2 Hf at 2.47 Å and 4 Ba at 3.36 Å (of which 2 Ba are now 5.05 Å away and 1 Hf is now 4.13 Å away), and lies 2.0 Å off the site.", "At a charge of +3, DD-RSH-CAM leaves a force of 1.8 eV/Å, net of any in the perfect cell, on an atom of a localised state that misses being stable by 0.30 eV, so that state might gain up to some tenths of an eV by relaxing. With self-interaction taken out, the study in r²SCAN traps a hole 0.61 eV from the valence-band top, at a charge of 0. Methods can differ by half an eV or more on such a carrier, even on one structure.", "At a charge of +2 it has moved so far that it is really an interstitial beside a vacancy. Only the nearest neighbours are listed, so longer bonds may be left out.", "No starting structure put a second hole into the first one's distortion, so a state with two may lie lower than any here, which would deepen its level or add one.", "The remaining notes are on the crystal's structure and ground state.", "At its size, the gap in r²SCAN+rVV10 is typically 20 to 40% too narrow, by our tests, and can be under half the real one."]}, "run_times": {"this_property": ["Our DFT code, r²SCAN DFPT permittivity and Born charges with their ground state (7 atoms, 147 k-points, further k-points of its own for the field's response): 23 s on 16 vCPUs (AMD EPYC).", "Our DFT code, RPA@r²SCAN dielectric matrix at one q-point with its ground state (7 atoms, 9 k-points, 832 empty bands, 150 eV screening cutoff): 9 s on 16 vCPUs (AMD EPYC).", "Our DFT code, DD-RSH-CAM single point (7 atoms, 72 k-points): 25 s on 16 vCPUs (AMD EPYC).", "Our DFT code, DD-RSH-CAM's screened stand-in single point with band energies (7 atoms, 72 k-points, bands at 1 k-point): 66 s on 16 vCPUs (Intel Xeon).", "Our DFT code, r²SCAN single point, 2 runs (7 atoms): 9 s (75 k-points) and 11 s (243 k-points) on 4 vCPUs (AMD EPYC).", "Our DFT code, r²SCAN single point with band energies, 2 runs (7 atoms, 147 k-points): 10 s (bands at 7 k-points) and 16 s (bands at 65 k-points) on 4 vCPUs (AMD EPYC).", "Our DFT code, HSE06 single point with band energies (7 atoms, 72 k-points, bands at 1 k-point): 33 s on 16 vCPUs (AMD EPYC).", "Our DFT code, r²SCAN single point with band energies (7 atoms, 147 k-points, bands at 4 k-points): 15 s on 4 vCPUs (Intel Xeon).", "Our DFT code, r²SCAN DFPT Γ-point phonons, permittivity and Born charges with their ground state (7 atoms, 147 k-points, further k-points of its own for the field's response): 24 s on 16 vCPUs (AMD EPYC).", "pydefect, finite-size charge corrections, 24 runs: 2 to 5 s each on 4 vCPUs, summing to 68 s.", "Its runs, timed or not, include those on the perfect crystal, and the semilocal search for the defect's structures."]}}